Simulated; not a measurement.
{"material": "amorphous SiO₂/largely crystalline HfO₂ with an oxide layer of Be", "family": "dipole layers between amorphous silica and largely crystalline hafnia", "design": {"dopant": "Be", "codopant": null, "share": 50}, "added_cations_1e14_per_cm2": {"Be": 7.26}, "method": "Learned potentials made this structure. NEP89 quenched the two films, and PET-MAD relaxed them, and then, with every mass set to 25 u, melted the middle of the stack at 5000 K, held it at 3200 K for 4.5 ps, cooled it to 1400 K in 9 ps and then to 100 K, and relaxed it. r²SCAN at 500 eV (PAW, Γ point, dipole correction) then relaxed it for up to 12 steps, towards 0.12 eV/Å. Atoms tagged 0 stayed where the potentials put them, and those tagged 2 moved as one body. The undoped stacks' and crystalline oxides' values were calculated beforehand in the DFT code, with the same PAW files. A threshold shift is the vacuum step of a blank, which is the same stack with a layer of HfO₂, less this stack's.", "check_against_measurements": "This method missed its check: for six elements, differences between mean shifts were 0.32 V off, where 0.25 was allowed and predicting no change gives 0.44. That supports a large change's direction, and not its size. The other quantities are unchecked. No measured shift was compared for Be.", "limits": "There is no silicon channel, gate metal or fixed charge, and the layer was put at the interface by hand. The potentials have no explicit long-range electrostatics. PET-MAD's energies favour large dipoles more than r²SCAN's do, so it probably exaggerates differences between layers. The slab's free faces can set its gap. The melt's height is fixed by an assumed volume for each oxide, which the added thickness mostly repeats.", "note": "This is one small glass. Its step scatters from glass to glass by 0.6 to 1.2 V, depending on the layer, so only the mean of many is a prediction. A state's shares are as the DFT code divides it among the atoms, and another division would give other shares.", "zero_of_the_shifts": "The blank only adds HfO₂ to HfO₂, which should shift nothing, yet its vacuum step lies 0.26 ± 0.05 V from that of the stack with no layer, for an unknown cause. So the zero of these shifts is unsure by about that much, and those from the blank were mostly more negative than the measured ones.", "threshold_shift_of_all_cells_V": {"mean": 0.151, "standard_error": 0.078, "cells": 127, "mean_from_the_stack_with_no_layer": 0.411}, "r2SCAN": {"vacuum_step_hafnia_less_silica_eV": -2.143, "slab_gap_eV": 4.475, "highest_filled_state_shares": {"O": 0.95, "Si": 0.03, "Hf": 0.0, "Be": 0.02}, "lowest_empty_state_shares": {"O": 0.4, "Si": 0.0, "Hf": 0.59, "Be": 0.0}, "threshold_shift_V": 0.285, "largest_force_left_eV_per_angstrom": 0.116, "dopants": {"Be": {"effective_coordination_number": 3.29, "oxygen_bond_angstrom": 1.577, "share_of_its_oxygens_on_Si": 0.26, "share_of_its_oxygens_on_Hf": 0.79}}, "Si_O_Si_bridges": 43, "oxygens_on_one_Si": 10, "O_O_bonds": 0}, "structure_from_the_learned_potentials": {"cell_angstrom": [10.5, 10.5, 28.0], "elements": "O O Si O Si O O O O O Si Si O O O O O O O Si O O Si O O O O O Si O O O O Si O Si O Si O O Si O O O Si O O O Si O Si Si Si Si Si O O O O O O O O O Si Si Si Si O Si O Si Hf O O O Hf Hf O O O O O O Hf Hf O O O O O O O O O O O O O O O Hf Hf O O Hf Hf O O Hf Hf O O O Hf O O Hf Hf Hf O Hf O O O O O Hf O O Hf Hf O Hf O O O O Hf Hf O O Hf Hf Be Be Be O O O Be O Be Be Be O O Be O O", "tags": "0001001101111000001110110011010100000101011001001011111111001111100000001122122121212221211112212222221121111222212211221121211222112111121211121111111111111111", "positions_angstrom": [[3.497, 2.172, 6.42], [4.709, 10.22, 8.747], [0.591, 2.062, 8.782], [7.314, 2.49, 9.347], [2.102, 1.363, 6.43], [1.678, 7.81, 5.322], [0.612, 2.078, 10.392], [4.527, 5.325, 12.857], [9.574, 1.588, 8.438], [5.868, 0.686, 10.892], [7.123, 4.001, 9.796], [9.391, 5.094, 11.578], [6.062, 4.22, 11.003], [1.025, 2.388, 5.765], [9.637, 4.157, 6.513], [4.038, 8.484, 5.974], [7.383, 0.137, 8.389], [5.687, 0.768, 6.58], [4.265, 8.569, 11.057], [5.338, 5.572, 11.492], [9.694, 6.509, 10.832], [10.448, 8.305, 9.055], [4.731, 1.015, 9.757], [8.57, 4.332, 10.407], [1.365, 6.654, 7.703], [8.922, 6.267, 8.134], [7.875, 8.025, 9.686], [2.229, 7.705, 9.988], [2.509, 8.99, 6.08], [2.533, 8.27, 13.295], [2.26, 10.498, 5.555], [3.406, 1.366, 10.602], [4.19, 7.248, 8.351], [8.236, 1.189, 9.257], [9.948, 6.637, 5.787], [6.011, 10.142, 7.721], [7.526, 5.428, 6.093], [3.809, 7.446, 9.937], [5.747, 3.474, 6.495], [2.933, 4.076, 14.486], [4.978, 2.168, 7.034], [3.095, 9.377, 16.582], [8.523, 5.092, 12.976], [4.911, 2.234, 8.678], [9.001, 5.64, 6.642], [3.655, 0.06, 12.812], [5.216, 6.1, 6.455], [1.629, 1.094, 7.979], [0.484, 2.615, 11.914], [0.963, 3.523, 8.142], [3.297, 1.522, 12.221], [9.237, 7.258, 9.403], [8.666, 1.56, 13.89], [4.351, 3.943, 13.731], [3.813, 8.959, 12.609], [4.208, 5.984, 10.444], [1.034, 8.073, 18.685], [1.829, 2.071, 12.619], [6.573, 4.87, 8.548], [2.074, 9.091, 7.633], [3.122, 4.377, 17.164], [5.754, 3.935, 14.532], [8.455, 0.522, 10.72], [9.77, 2.041, 12.825], [7.192, 0.176, 11.697], [6.244, 4.941, 6.941], [4.938, 7.596, 6.983], [1.471, 7.997, 8.628], [6.199, 8.6, 7.255], [1.042, 6.544, 6.104], [1.518, 5.007, 5.82], [0.704, 3.779, 6.54], [9.99, 9.296, 18.478], [3.575, 7.435, 18.656], [6.424, 6.529, 20.863], [9.924, 4.006, 20.673], [6.351, 3.784, 18.582], [8.174, 5.413, 21.155], [8.169, 9.292, 22.608], [8.231, 0.092, 18.983], [6.424, 4.004, 20.671], [3.928, 6.904, 15.394], [2.923, 6.528, 20.864], [1.385, 10.212, 15.123], [4.673, 5.414, 21.155], [1.172, 0.166, 21.14], [8.177, 6.854, 22.675], [0.939, 2.581, 18.792], [9.923, 1.285, 20.855], [4.882, 5.151, 19.035], [10.26, 8.561, 16.183], [4.33, 2.613, 12.8], [5.95, 7.671, 17.506], [4.671, 9.293, 22.612], [4.673, 6.853, 22.678], [8.212, 5.245, 18.95], [6.42, 9.257, 20.659], [4.672, 4.04, 22.624], [9.924, 6.531, 20.853], [4.671, 1.598, 22.669], [9.924, 9.26, 20.657], [6.424, 8.003, 22.245], [4.27, 6.233, 17.329], [6.347, 5.036, 16.894], [2.923, 9.254, 20.658], [7.627, 6.544, 17.515], [10.065, 3.983, 18.489], [4.689, 10.19, 18.992], [8.206, 2.867, 17.985], [1.172, 5.414, 21.154], [9.924, 8.001, 22.24], [1.174, 4.04, 22.626], [1.173, 1.597, 22.671], [10.195, 0.503, 17.18], [2.923, 8.003, 22.246], [2.922, 1.28, 20.853], [2.053, 6.598, 16.867], [2.027, 8.173, 15.216], [9.923, 2.747, 22.253], [6.423, 2.746, 22.251], [4.936, 2.458, 18.492], [3.027, 2.97, 18.499], [8.172, 4.039, 22.627], [6.402, 6.807, 11.674], [2.921, 4.004, 20.67], [0.143, 4.093, 16.581], [5.072, 8.41, 13.494], [4.671, 0.164, 21.139], [1.168, 6.852, 22.675], [6.423, 1.281, 20.857], [8.329, 1.292, 16.737], [7.449, 4.944, 14.636], [8.173, 1.598, 22.673], [2.912, 9.244, 18.583], [7.159, 9.073, 12.066], [0.692, 6.56, 14.794], [1.218, 0.001, 19.045], [1.172, 9.292, 22.611], [1.658, 4.966, 15.706], [8.173, 0.167, 21.14], [6.792, 0.132, 16.82], [8.324, 8.155, 18.421], [6.517, 9.487, 18.424], [2.923, 2.746, 22.249], [1.001, 1.203, 17.999], [1.5, 6.676, 18.323], [7.16, 7.972, 10.947], [2.424, 1.396, 17.211], [8.727, 6.214, 15.895], [0.256, 4.229, 11.876], [9.967, 7.144, 15.566], [9.165, 0.389, 14.919], [6.454, 7.821, 12.993], [2.413, 0.23, 16.157], [5.073, 7.189, 14.47], [7.378, 1.02, 13.062], [6.568, 6.738, 14.294], [10.411, 10.125, 15.626], [8.213, 2.672, 15.035], [0.956, 5.384, 18.998]]}, "structure_after_r2SCAN": {"cell_angstrom": [10.5, 10.5, 28.0], "elements": "O O Si O Si O O O O O Si Si O O O O O O O Si O O Si O O O O O Si O O O O Si O Si O Si O O Si O O O Si O O O Si O Si Si Si Si Si O O O O O O O O O Si Si Si Si O Si O Si Hf O O O Hf Hf O O O O O O Hf Hf O O O O O O O O O O O O O O O Hf Hf O O Hf Hf O O Hf Hf O O O Hf O O Hf Hf Hf O Hf O O O O O Hf O O Hf Hf O Hf O O O O Hf Hf O O Hf Hf Be Be Be O O O Be O Be Be Be O O Be O O", "tags": "0001001101111000001110110011010100000101011001001011111111001111100000001122122121212221211112212222221121111222212211221121211222112111121211121111111111111111", "positions_angstrom": [[3.497, 2.172, 6.42], [4.709, 10.22, 8.747], [0.591, 2.062, 8.782], [7.313, 2.489, 9.356], [2.102, 1.363, 6.43], [1.678, 7.81, 5.322], [0.672, 2.043, 10.386], [4.631, 5.33, 12.859], [9.574, 1.588, 8.438], [5.934, 0.673, 10.911], [7.172, 4.01, 9.782], [9.473, 5.094, 11.523], [6.143, 4.246, 11.011], [1.025, 2.388, 5.765], [9.637, 4.157, 6.513], [4.038, 8.484, 5.974], [7.383, 0.137, 8.389], [5.687, 0.768, 6.58], [4.311, 8.579, 11.037], [5.417, 5.599, 11.488], [9.697, 6.534, 10.806], [10.448, 8.305, 9.055], [4.786, 1.014, 9.764], [8.636, 4.315, 10.373], [1.365, 6.654, 7.703], [8.922, 6.267, 8.134], [7.87, 8.042, 9.632], [2.242, 7.695, 9.985], [2.509, 8.99, 6.08], [2.689, 8.271, 13.315], [2.26, 10.498, 5.555], [3.484, 1.383, 10.627], [4.19, 7.248, 8.351], [8.236, 1.189, 9.257], [9.948, 6.637, 5.787], [6.011, 10.142, 7.721], [7.526, 5.428, 6.093], [3.822, 7.446, 9.934], [5.747, 3.474, 6.495], [3.164, 4.055, 14.549], [4.978, 2.168, 7.034], [3.423, 9.471, 16.573], [8.667, 5.094, 12.954], [4.911, 2.234, 8.678], [9.001, 5.64, 6.642], [3.745, 0.08, 12.82], [5.216, 6.1, 6.455], [1.629, 1.094, 7.979], [0.596, 2.658, 11.874], [0.963, 3.523, 8.142], [3.405, 1.552, 12.24], [9.235, 7.272, 9.38], [8.832, 1.596, 13.892], [4.544, 3.946, 13.732], [3.932, 8.985, 12.595], [4.268, 6.006, 10.461], [1.402, 8.18, 18.707], [1.947, 2.154, 12.603], [6.573, 4.87, 8.548], [2.074, 9.091, 7.633], [3.459, 4.489, 17.199], [5.963, 3.979, 14.501], [8.515, 0.542, 10.714], [9.883, 2.112, 12.8], [7.282, 0.195, 11.715], [6.244, 4.941, 6.941], [4.938, 7.596, 6.983], [1.471, 7.997, 8.628], [6.199, 8.6, 7.255], [1.042, 6.544, 6.104], [1.518, 5.007, 5.82], [0.704, 3.779, 6.54], [10.358, 9.389, 18.454], [3.926, 7.542, 18.639], [6.82, 6.63, 20.855], [10.32, 4.107, 20.665], [6.719, 3.885, 18.578], [8.57, 5.515, 21.147], [8.566, 9.394, 22.601], [8.611, 0.181, 18.971], [6.82, 4.106, 20.663], [4.184, 6.965, 15.404], [3.32, 6.629, 20.857], [1.686, 10.301, 15.13], [5.069, 5.516, 21.147], [1.568, 0.267, 21.133], [8.573, 6.955, 22.667], [1.284, 2.668, 18.779], [10.319, 1.386, 20.847], [5.312, 5.3, 19.025], [10.573, 8.647, 16.194], [4.483, 2.6, 12.824], [6.308, 7.764, 17.493], [5.067, 9.395, 22.605], [5.07, 6.954, 22.67], [8.58, 5.352, 18.942], [6.817, 9.358, 20.652], [5.068, 4.141, 22.616], [10.32, 6.632, 20.845], [5.068, 1.699, 22.662], [10.32, 9.361, 20.65], [6.82, 8.104, 22.238], [4.608, 6.333, 17.336], [6.72, 5.104, 16.85], [3.32, 9.356, 20.651], [7.973, 6.64, 17.497], [10.41, 4.071, 18.506], [5.075, 10.281, 18.989], [8.565, 2.955, 18.005], [1.568, 5.515, 21.146], [10.32, 8.103, 22.232], [1.57, 4.141, 22.618], [1.569, 1.698, 22.664], [10.55, 0.607, 17.156], [3.32, 8.104, 22.238], [3.319, 1.382, 20.846], [2.354, 6.695, 16.889], [2.281, 8.256, 15.254], [10.32, 2.848, 22.245], [6.819, 2.848, 22.243], [5.286, 2.581, 18.524], [3.369, 3.043, 18.48], [8.568, 4.141, 22.62], [6.478, 6.835, 11.655], [3.318, 4.105, 20.662], [0.437, 4.21, 16.599], [5.222, 8.465, 13.463], [5.068, 0.266, 21.131], [1.565, 6.954, 22.667], [6.819, 1.382, 20.849], [8.661, 1.375, 16.75], [7.637, 5.015, 14.64], [8.569, 1.699, 22.666], [3.283, 9.358, 18.571], [7.283, 9.087, 12.052], [0.976, 6.627, 14.827], [1.593, 0.115, 19.027], [1.568, 9.394, 22.604], [1.96, 5.06, 15.733], [8.569, 0.269, 21.132], [7.142, 0.199, 16.822], [8.694, 8.236, 18.412], [6.892, 9.561, 18.416], [3.319, 2.848, 22.241], [1.359, 1.301, 17.974], [1.842, 6.78, 18.34], [7.213, 8.002, 10.918], [2.776, 1.494, 17.184], [8.983, 6.358, 15.826], [0.371, 4.27, 11.771], [10.241, 7.241, 15.541], [9.441, 0.466, 14.916], [6.595, 7.857, 12.958], [2.748, 0.322, 16.128], [5.287, 7.272, 14.458], [7.536, 1.011, 13.097], [6.755, 6.794, 14.25], [10.713, 10.237, 15.622], [8.411, 2.719, 15.042], [1.33, 5.478, 19.005]]}, "run_times": ["melt and quench of 2 cells with the learned potential PET-MAD, 64 runs (160 atoms): 2,552 to 5,423 s each on 4 vCPUs (AMD EPYC, Intel Xeon).", "r²SCAN relaxation, 127 runs (160 atoms): 100 to 763 s each on 16 vCPUs (AMD EPYC, Intel Xeon).", "HSE06 single point, 4 runs (160 atoms): 381 to 795 s each on 16 vCPUs (AMD EPYC, Intel Xeon)."]}